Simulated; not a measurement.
{"material": "Ca(111) on Y-ended YB₂(0001) (aluminium diboride structure)", "family": "metal films on borides", "design": {"metal": "Ca(111)", "substrate": "YB2(0001):Y"}, "interface": "Ca(111) on Y-ended YB₂(0001) (aluminium diboride structure)", "metal_structure": "fcc", "model": "A clean film on a clean face, at 0 K. It is strained to a common cell with at least six of its atoms to a layer, and never to a smaller one or a multiple of that, even where the two lattices match, so it usually meets the face at many different sites. The work of adhesion is the work to part them, or twice the metal's surface energy if that is less. The contact angle follows from it by the Young–Dupré equation.", "method": "r²SCAN+rVV10 with PAW, in the DFT code. The learned potential PET-MAD searched for the face's reconstruction and the film's placing, and DFT relaxed the lowest that it found, with the ceramic's lower half held and the film's outer layers rigid. There is no dipole correction. The metal's surface energy is for the film's own strain, by r²SCAN+rVV10, with its own PAW datasets and a smooth cutoff centred on 300 eV. The crystal was strained in the plane as the film is, and its planes' spacing was relaxed. A slab of eight such planes, with one cell in the plane and so no room to reconstruct, was relaxed, and counted from that crystal. With no strain that method gives 0.56 J/m², against 0.56 at 450 eV in the DFT code. Each material's crystal and the ceramic's surface energy were calculated once beforehand, and aren't among this design's timed runs. The crystals are from the DFT code, and a surface energy whose method isn't given above is from the DFT code.", "check_against_measurements": {"summary": "The work of adhesion was compared with published wetting, mostly read at second hand (Samsonov 1973, Passerone 2006 and 2007, and others). Nearly all is of liquid drops, whose works were divided by 0.78, the median ratio of the liquids' measured tensions to the calculated surface energies. On 18 pairs, changes were 1.21 J/m² off, against 1.36 for predicting none. All 18 were calculated to wet fully, though 13 were measured at over 90°, perhaps on oxidised faces. Each value is then twice the metal's surface energy, whatever the substrate. With one disputed pair, Cu on TiB₂, the method is no better than predicting no change. The height is unchecked. Those pairs are all on TiB₂, ZrB₂ and HfB₂, so the other borides are unchecked, as are films of Sb, Bi and compounds.", "properties": {"work of adhesion": {"bar": "missed, with an error in a change of 1.21 J/m² where at most 0.45 was allowed, and 55% of signs right where 80% were needed", "least_change_taken_as_resolved": "1.3 J/m²"}}}, "warnings": ["This face's ending names its highest atoms, or an ionic crystal's highest cation, which needn't make up its whole outer plane."], "caution": "Some of these results are doubtful; see the notes after them.", "work_of_adhesion_J_per_m2": 1.26, "work_to_part_J_per_m2": 1.51, "work_to_part_before_sides_relax_J_per_m2": 1.52, "work_to_part_by_PET_MAD_J_per_m2": 1.26, "given_back_as_sides_relax_J_per_m2": {"film": 0.0, "ceramic": 0.01}, "contact_angle_degrees": 0, "metal_surface_energy_J_per_m2": 0.63, "ceramic_surface_energy_mean_of_both_faces_J_per_m2": 3.16, "first_layer_above_highest_ceramic_atom_angstrom": 3.35, "first_layer_to_nearest_ceramic_atom": {"Ca–B": {"least_angstrom": 5.25, "mean_angstrom": 5.3, "film_atoms": 7, "film_atoms_near_the_least": 7, "near_means_within_angstrom": 0.35}, "Ca–Y": {"least_angstrom": 3.43, "mean_angstrom": 3.59, "film_atoms": 7, "film_atoms_near_the_least": 7, "near_means_within_angstrom": 0.35}}, "in_the_top_angstrom_of_a_cell_of_the_bare_face": "1 Y", "area_angstrom2": 84.6, "film_principal_strains": [-0.0478, -0.0478], "angle_as_laid_between_film_shortest_in_plane_bond_and_face_shortest_repeat_degrees": 19.1, "k_mesh": [3, 3, 1], "crystals": ["YB₂ is indexed in P6/mmm, with a = 3.294 Å, c = 3.857 Å, as DFT relaxed it. It started from the Crystallography Open Database's entry 1510853, which PET-MAD relaxed first."], "structure_relaxed_by_PET_MAD": {"cell_angstrom": [[-4.942, 8.559, 0.0], [-9.883, 0.0, 0.0], [0.0, 0.0, 33.565]], "elements": ["B", "B", "B", "B", "B", "B", "B", "B", "B", "B", "B", "B", "B", "B", "B", "B", "B", "B", "Y", "Y", "Y", "Y", "Y", "Y", "Y", "Y", "Y", "B", "B", "B", "B", "B", "B", "B", "B", "B", "B", "B", "B", "B", "B", "B", "B", "B", "B", "Y", "Y", "Y", "Y", "Y", "Y", "Y", "Y", "Y", "B", "B", "B", "B", "B", "B", "B", "B", "B", "B", "B", "B", "B", "B", "B", "B", "B", "B", "Y", "Y", "Y", "Y", "Y", "Y", "Y", "Y", "Y", "Ca", "Ca", "Ca", "Ca", "Ca", "Ca", "Ca", "Ca", "Ca", "Ca", "Ca", "Ca", "Ca", "Ca", "Ca", "Ca", "Ca", "Ca", "Ca", "Ca", "Ca", "Ca", "Ca", "Ca", "Ca", "Ca", "Ca", "Ca"], "positions_angstrom": [[-3.297, 1.902, 5.5], [-6.591, 1.902, 5.5], [-9.886, 1.902, 5.5], [-4.944, 4.755, 5.5], [-8.238, 4.755, 5.5], [-11.533, 4.755, 5.5], [-6.591, 7.608, 5.5], [-9.886, 7.608, 5.5], [-13.18, 7.608, 5.5], [-1.645, 0.951, 5.5], [-4.939, 0.951, 5.5], [-8.234, 0.951, 5.5], [-3.292, 3.804, 5.5], [-6.586, 3.804, 5.5], [-9.881, 3.804, 5.5], [-4.939, 6.658, 5.5], [-8.234, 6.658, 5.5], [-11.528, 6.658, 5.5], [-9.883, 0.0, 7.255], [-3.294, 0.0, 7.255], [-6.589, 0.0, 7.255], [-11.53, 2.853, 7.255], [-4.942, 2.853, 7.255], [-8.236, 2.853, 7.255], [-13.178, 5.706, 7.255], [-6.589, 5.706, 7.255], [-9.883, 5.706, 7.255], [-3.294, 1.902, 9.24], [-6.589, 1.902, 9.24], [-9.884, 1.902, 9.24], [-4.942, 4.755, 9.24], [-8.236, 4.755, 9.24], [-11.531, 4.755, 9.24], [-6.589, 7.608, 9.24], [-9.884, 7.608, 9.24], [-13.178, 7.608, 9.24], [-1.647, 0.951, 9.24], [-4.942, 0.951, 9.24], [-8.236, 0.951, 9.24], [-3.294, 3.804, 9.24], [-6.589, 3.804, 9.24], [-9.884, 3.804, 9.24], [-4.942, 6.657, 9.24], [-8.236, 6.657, 9.24], [-11.531, 6.657, 9.24], [-0.001, -0.0, 11.156], [-3.297, 0.002, 11.155], [-6.59, 0.001, 11.156], [-1.647, 2.854, 11.154], [-4.942, 2.856, 11.156], [-8.236, 2.853, 11.156], [-3.294, 5.708, 11.156], [-6.59, 5.707, 11.156], [-9.883, 5.707, 11.156], [-3.296, 1.907, 13.097], [-6.586, 1.903, 13.099], [-9.882, 1.897, 13.097], [-4.94, 4.763, 13.098], [-8.231, 4.751, 13.098], [-11.524, 4.757, 13.099], [-6.596, 7.606, 13.096], [-9.886, 7.608, 13.1], [-13.178, 7.609, 13.1], [-1.65, 0.949, 13.097], [-4.946, 0.956, 13.097], [-8.236, 0.944, 13.098], [-3.29, 3.809, 13.098], [-6.588, 3.805, 13.101], [-9.876, 3.8, 13.098], [-4.94, 6.654, 13.1], [-8.235, 6.658, 13.099], [-11.523, 6.659, 13.098], [-0.021, -0.018, 14.956], [-3.317, 0.015, 14.952], [-6.592, 0.004, 14.973], [-1.637, 2.849, 14.932], [-4.932, 2.88, 14.958], [-8.229, 2.829, 14.962], [-3.271, 5.712, 14.964], [-6.593, 5.709, 14.974], [-9.864, 5.695, 14.963], [-20.136, 10.232, 18.355], [-17.272, 7.828, 18.355], [-19.457, 13.916, 18.351], [-16.635, 11.5, 18.384], [-23.65, 9.084, 18.356], [-25.818, 15.156, 18.345], [-22.988, 12.746, 18.352], [-20.852, 12.292, 21.602], [-18.024, 9.85, 21.619], [-15.199, 7.404, 21.608], [-17.321, 13.52, 21.617], [-24.38, 11.075, 21.616], [-21.555, 8.626, 21.612], [-23.674, 14.744, 21.606], [-21.556, 14.323, 24.862], [-18.732, 11.877, 24.862], [-15.908, 9.432, 24.862], [-13.084, 6.986, 24.862], [-25.085, 13.1, 24.862], [-22.262, 10.654, 24.862], [-19.438, 8.209, 24.862], [-20.144, 10.247, 28.065], [-17.32, 7.801, 28.065], [-19.438, 13.915, 28.065], [-16.614, 11.47, 28.065], [-23.673, 9.024, 28.065], [-25.791, 15.138, 28.065], [-22.968, 12.692, 28.065]]}, "structure_relaxed_by_DFT": {"cell_angstrom": [[-4.942, 8.559, 0.0], [-9.883, 0.0, 0.0], [0.0, 0.0, 33.565]], "elements": ["B", "B", "B", "B", "B", "B", "B", "B", "B", "B", "B", "B", "B", "B", "B", "B", "B", "B", "Y", "Y", "Y", "Y", "Y", "Y", "Y", "Y", "Y", "B", "B", "B", "B", "B", "B", "B", "B", "B", "B", "B", "B", "B", "B", "B", "B", "B", "B", "Y", "Y", "Y", "Y", "Y", "Y", "Y", "Y", "Y", "B", "B", "B", "B", "B", "B", "B", "B", "B", "B", "B", "B", "B", "B", "B", "B", "B", "B", "Y", "Y", "Y", "Y", "Y", "Y", "Y", "Y", "Y", "Ca", "Ca", "Ca", "Ca", "Ca", "Ca", "Ca", "Ca", "Ca", "Ca", "Ca", "Ca", "Ca", "Ca", "Ca", "Ca", "Ca", "Ca", "Ca", "Ca", "Ca", "Ca", "Ca", "Ca", "Ca", "Ca", "Ca", "Ca"], "positions_angstrom": [[-3.297, 1.902, 5.5], [-6.591, 1.902, 5.5], [-9.886, 1.902, 5.5], [-4.944, 4.755, 5.5], [-8.238, 4.755, 5.5], [-11.533, 4.755, 5.5], [-6.591, 7.608, 5.5], [-9.886, 7.608, 5.5], [-13.18, 7.608, 5.5], [-1.645, 0.951, 5.5], [-4.939, 0.951, 5.5], [-8.234, 0.951, 5.5], [-3.292, 3.804, 5.5], [-6.586, 3.804, 5.5], [-9.881, 3.804, 5.5], [-4.939, 6.658, 5.5], [-8.234, 6.658, 5.5], [-11.528, 6.658, 5.5], [-9.883, 0.0, 7.255], [-3.294, 0.0, 7.255], [-6.589, 0.0, 7.255], [-11.53, 2.853, 7.255], [-4.942, 2.853, 7.255], [-8.236, 2.853, 7.255], [-13.178, 5.706, 7.255], [-6.589, 5.706, 7.255], [-9.883, 5.706, 7.255], [-3.294, 1.902, 9.24], [-6.589, 1.902, 9.24], [-9.884, 1.902, 9.24], [-4.942, 4.755, 9.24], [-8.236, 4.755, 9.24], [-11.531, 4.755, 9.24], [-6.589, 7.608, 9.24], [-9.884, 7.608, 9.24], [-13.178, 7.608, 9.24], [-1.647, 0.951, 9.24], [-4.942, 0.951, 9.24], [-8.236, 0.951, 9.24], [-3.294, 3.804, 9.24], [-6.589, 3.804, 9.24], [-9.884, 3.804, 9.24], [-4.942, 6.657, 9.24], [-8.236, 6.657, 9.24], [-11.531, 6.657, 9.24], [0.0, -0.002, 11.151], [-3.296, -0.001, 11.15], [-6.589, -0.0, 11.154], [-1.647, 2.853, 11.146], [-4.943, 2.854, 11.151], [-8.235, 2.853, 11.151], [-3.294, 5.707, 11.152], [-6.589, 5.706, 11.154], [-9.882, 5.707, 11.152], [-3.299, 1.906, 13.102], [-6.586, 1.902, 13.111], [-9.882, 1.895, 13.103], [-4.94, 4.762, 13.11], [-8.232, 4.75, 13.11], [-11.524, 4.758, 13.104], [-6.597, 7.606, 13.109], [-9.887, 7.608, 13.111], [-13.179, 7.608, 13.111], [-1.653, 0.948, 13.102], [-4.948, 0.957, 13.108], [-8.239, 0.944, 13.109], [-3.293, 3.81, 13.104], [-6.589, 3.806, 13.111], [-9.876, 3.801, 13.104], [-4.943, 6.654, 13.111], [-8.237, 6.658, 13.111], [-11.525, 6.659, 13.11], [-0.032, -0.018, 14.953], [-3.324, 0.023, 14.951], [-6.594, 0.002, 14.975], [-1.638, 2.849, 14.918], [-4.931, 2.887, 14.957], [-8.233, 2.821, 14.959], [-3.266, 5.715, 14.96], [-6.596, 5.708, 14.978], [-9.861, 5.69, 14.962], [-20.137, 10.238, 18.327], [-17.292, 7.812, 18.326], [-19.448, 13.912, 18.323], [-16.624, 11.482, 18.343], [-23.66, 9.06, 18.329], [-25.809, 15.152, 18.328], [-22.98, 12.725, 18.323], [-20.85, 12.293, 21.577], [-18.025, 9.848, 21.593], [-15.2, 7.404, 21.582], [-17.321, 13.517, 21.59], [-24.38, 11.073, 21.591], [-21.556, 8.626, 21.587], [-23.674, 14.741, 21.58], [-21.556, 14.329, 24.826], [-18.732, 11.884, 24.826], [-15.908, 9.438, 24.826], [-13.084, 6.993, 24.826], [-25.086, 13.106, 24.826], [-22.262, 10.661, 24.826], [-19.438, 8.216, 24.826], [-20.144, 10.253, 28.03], [-17.32, 7.808, 28.03], [-19.438, 13.922, 28.03], [-16.614, 11.476, 28.03], [-23.674, 9.031, 28.03], [-25.791, 15.144, 28.03], [-22.968, 12.699, 28.03]]}, "work_of_adhesion_is_capped": "The calculated work to part is larger than the metal's own work of cohesion, so the work of adhesion is the latter. The work to part is the interface's, and a margin of under about 0.1 J/m² doesn't settle which would break first.", "notes_on_the_results": {"warnings": ["To fit the cell, the film's area is reduced by over 5%. The metal's surface energy is that strained film's. The comparison with measurements used unstrained ones, so it doesn't test this one.", "The work to part, the contact angle and any cap on the work of adhesion are the strained film's too. A thick film or a drop would shed the strain, and its values would need a less strained cell."]}, "run_times": ["search of a film's placings with PET-MAD (109 atoms): 52 s on 16 vCPUs (AMD EPYC).", "r²SCAN+rVV10 relaxation of a slab, 5 runs (28 to 109 atoms): 26 to 159 s each on 16 vCPUs (Intel Xeon).", "r²SCAN+rVV10 relaxation of a joined cell (109 atoms): 152 s on 16 vCPUs (Intel Xeon).", "r²SCAN+rVV10 relaxation of a bare slab, 2 runs (81 atoms): 53 to 100 s each on 16 vCPUs (AMD EPYC, Intel Xeon).", "r²SCAN+rVV10 relaxation of a bare film in the DFT code, 2 runs (28 atoms): 100 to 121 s each on 16 vCPUs (Intel Xeon).", "r²SCAN+rVV10 relaxation of a metal's crystal and slab, 2 runs (8 atoms): 15 to 34 s each on 16 vCPUs (AMD EPYC, Intel Xeon)."]}